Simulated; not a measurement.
{"formula": "NaLi2Sb", "space_group": "Fm-3m", "property": "dielectric response", "method": {"name": "r²SCAN perturbation theory, at 0 K", "program": "dft", "known_error": "In our tests against measurements, in r²SCAN, electronic permittivities of main-group and closed-shell compounds were typically 4% too high (65 crystals), and static ones under 20 were 4% off (85, mostly measured at room temperature)."}, "notes": ["In our tests on crystals that have gaps under 1.5 eV and no Pb or Bi, the electronic permittivity was up to 40% off.", "The indices and the reflectance, at normal incidence, hold well below the gap and above the vibrations, and the polarisability is by Clausius and Mossotti's relation.", "The listed frequencies are harmonic, at Γ and transverse, with each degenerate set given once. Stability away from Γ wasn't calculated.", "The values leave out spin–orbit coupling.", "The remaining notes are on the crystal's structure and ground state.", "With spin–orbit coupling a gap in r²SCAN is usually too narrow, so it needn't be nearer the real one than the gap without."], "caution": "Some of these results are doubtful; see the notes after them.", "values": {"static_permittivity": 15.3, "electronic_permittivity": 7.76, "ionic_permittivity": 7.52, "refractive_index": 2.79, "principal_refractive_indices": [2.785, 2.785, 2.785], "birefringence": 0.0, "reflectance_below_the_gap": 0.222, "electronic_polarisability_Å3_per_formula_unit": 13.0, "static_permittivity_tensor": [[15.3, 0, 0], [0, 15.3, 0], [0, 0, 15.3]], "electronic_permittivity_tensor": [[7.76, 0, 0], [0, 7.76, 0], [0, 0, 7.76]], "born_charges_e": [{"site": "Na", "mean": 1.17}, {"site": "Li", "mean": 0.86}, {"site": "Sb", "mean": -2.89}], "infrared_active_frequencies_cm-1": [138, 285], "permittivity_that_each_adds": [6.39, 1.14], "other_optical_frequencies_cm-1": [300], "highest_polar_longitudinal_frequency_cm-1": 310}, "structure": {"cell": {"a": 6.809}, "sites": [["Na", "4a", 0, 0, 0], ["Li", "8c", 0.25, 0.25, 0.25], ["Sb", "4b", 0.5, 0.5, 0.5]], "relaxed_in": "r²SCAN", "starting_structure": "a calculated one from the Materials Project"}, "ground_state": {"method": "r²SCAN", "program": "dft", "energy_above_hull_meV_per_atom": 0, "magnetic_order": "none"}, "notes_on_the_results": {"notes": ["The k-mesh may be coarse for the vibrations. It wasn't refined further, since a small error in their forces would change the static permittivity by under 4%.", "Of the 7.52 that the ions add to the mean permittivity, 6.39 comes from the vibration at 138 cm⁻¹ (kinetic energy 73% Na and 21% Sb) and 1.14 from that at 285 cm⁻¹ (85% Li and 12% Na). The polar vibrations' mean frequency, weighted by what each adds and taken over inverse squares, is 147 cm⁻¹.", "The lowest optical vibration's kinetic energy is 73% Na and 21% Sb, and the highest one's 100% Li.", "The structure's symmetry forbids piezoelectricity.", "The remaining notes are on the crystal's structure and ground state.", "Without spin–orbit coupling, a narrow gap in r²SCAN of a compound of Sb, Te, Hg or Tl can be too wide as well as too narrow."]}, "run_times": {"this_property": ["r²SCAN DFPT Γ-point phonons, permittivity and Born charges with their ground state (4 atoms, 6×6×6 k-mesh, further k-points of its own for the field's response): 18 s on 4 vCPUs (AMD EPYC)."]}}